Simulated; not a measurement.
{"formula": "Ca2Mg(PO4)2·2H2O", "space_group": "P-1", "property": "point defect", "of": {"defect": "Li on Mg's site"}, "method": {"name": "r²SCAN supercell at one k-point, searched from several starting structures in PBEsol, corrected for its size, and set against HSE06's band edges", "program": "VASP 6.6.1, with our DFT code for the band edges and the permittivity, and pydefect 0.10.1 for the correction", "known_error": "Twenty-four acceptors' levels were 0.26 eV from measured ones on average, and mostly too deep; formation energies were 0.5 eV off for Schottky and Frenkel pairs, nearly all in halides, and a like calculation of neutral oxygen vacancies was 0.8 eV off."}, "notes": ["Charges from +1 to −1 were calculated, in a supercell of 95 atoms whose images lie 10.1 Å apart. There, at one mean-value k-point, away from Γ, VASP relaxed eleven defect structures with PBEsol, and then, with r²SCAN, the best at each charge that the defect held. A relaxation stops, often at its first step in the second functional, once it is predicted to gain under 4 meV more in the first or 8 meV in the second, and that gain is counted. One that runs out of steps may have up to 50 meV left. The size correction (after Kumagai and Oba) uses a static permittivity of 7.0 to 9.0 by axis.", "Only the nearest neighbours are listed, so longer bonds may be left out.", "The remaining notes are on the crystal's structure and ground state.", "The gap in r²SCAN is typically 20 to 30% too narrow, by our tests."], "caution": "Some of these results are doubtful; see the notes after them.", "values": {"stable_charges": null, "transition_levels": null, "formation_energy_with_fermi_level_at_valence_band_top_eV": null, "formation_energy_with_fermi_level_in_mid_gap_eV": null}, "structure": {"cell": {"a": 5.438, "b": 5.718, "c": 6.779, "alpha": 107.44, "beta": 97.22, "gamma": 108.65}, "sites": [["Ca", "2i", 0.3479, 0.6987, 0.2391], ["Mg", "1a", 0, 0, 0], ["H", "2i", 0.0803, 0.1698, 0.6831], ["H", "2i", 0.1457, 0.1231, 0.3974], ["P", "2i", 0.3359, 0.6658, 0.7559], ["O", "2i", 0.0686, 0.9497, 0.2779], ["O", "2i", 0.1063, 0.666, 0.8719], ["O", "2i", 0.2799, 0.3769, 0.6144], ["O", "2i", 0.3655, 0.8425, 0.6244], ["O", "2i", 0.4038, 0.2543, 0.0713]], "relaxed_in": "r²SCAN", "starting_structure": "a measured one from the Crystallography Open Database"}, "ground_state": {"method": "r²SCAN", "program": "our DFT code", "energy_above_hull_meV_per_atom": 0, "magnetic_order": "none"}, "notes_on_the_results": {"notes": ["The band edges are HSE06's, by our DFT code, 7.5 eV apart. Aligned by the mean electrostatic potential, HSE06's valence-band top lies 0.83 eV below r²SCAN's, and its conduction-band bottom 0.30 eV above r²SCAN's, whose gap is 6.35 eV with the supercell's settings. Unless it is said below, a deep level stays put while those edges move, so its depth changes by that edge's shift.", "The defect's levels aren't settled, since at a charge of 0 a run didn't finish or didn't settle.", "The study goes on without counting those runs of the defect, so none of the numbers below is settled. As the Fermi level rises through the gap, the defect's charge goes from 0 to −1. (0/−1) lies 1.69 eV above the valence-band top and 5.78 eV below the conduction-band bottom: its hole traps itself on a pair of O that were 2.44 Å apart. That comes from the closed shell's own orbital, counted from the band edge, which avoids the self-interaction that spreads such a carrier. This level moves with that edge, so HSE06's shift is no part of its depth. A missing state could only deepen the acceptor level.", "At a charge of −1, it has 6 O at 1.93 to 2.33 Å, where Mg had 6 O at 2.00 to 2.14 Å. At a charge of 0 the defect has the trapped hole. It is shared by two O, which close from 2.44 to 2.24 Å and hold 63% and 28% of its orbital.", "Formation energy, not settled: −0.66 eV with the Fermi level in mid-gap (1.39 eV at the valence-band top and −4.40 eV at the conduction-band bottom), under the conditions of growth that favour the defect most, with chemical potentials, counted from the elements at 0 K, of −3.47 eV for Li and −5.80 eV for Mg, in equilibrium with O₂ gas at 1000 K and 1 bar, solid Ca₅(PO₄)₃(OH) from the Materials Project, solid H₂O from the Materials Project, solid Li₃PO₄ from the Materials Project and solid CaHPO₄ from the Materials Project. Where the energy is below zero, the defect would form until it had moved the Fermi level.", "At a charge of 0 the defect can capture an electron from the conduction-band bottom, which frees 5.78 eV. Its luminescence isn't settled, since its levels aren't, so these numbers are only for information. The atoms then move, by 2.6 amu^½ Å in mass-weighted distance, and give 1.59 eV to phonons, so the emission peaks at 4.19 eV. Of that relaxation, 0.46 eV is the correction for the cell's size, mostly for the ions' polarisation beyond it. The motion and its forces are only those within the cell. By the forces that set off that motion, the phonons' mean energy is 106 meV, and so the Huang–Rhys factor is 15. That makes the band 0.97 eV wide at half its height in the cold, and 0.98 eV at 300 K. The two states' parabolas cross 2.8 eV up, which is the classical barrier to capture without light. Any error in HSE06's gap passes into these energies.", "At a charge of 0 at least one starting structure didn't settle, or rearranged the whole cell, and is left out."]}, "run_times": {"this_property": ["Our DFT code, r²SCAN single point (19 atoms, 60 k-points): 15 s on 4 vCPUs (Intel Xeon).", "Our DFT code, HSE06 single point with band energies (19 atoms, 36 k-points, bands at 1 k-point): 45 s on 16 vCPUs (Intel Xeon).", "Our DFT code, r²SCAN single point with band energies (19 atoms, 120 k-points, bands at 4 k-points): 6 s on 16 vCPUs (Intel Xeon).", "Our DFT code, r²SCAN DFPT Γ-point phonons, permittivity and Born charges with their ground state (19 atoms, 60 k-points, further k-points of its own for the field's response): 32 s on 16 vCPUs (AMD EPYC).", "pydefect, finite-size charge corrections, 19 runs: 2 to 4 s each on 4 vCPUs (Intel Xeon), summing to 48 s.", "Its runs, timed or not, include those on the perfect crystal, and any on an element, but not those behind its hull of competing phases."]}}